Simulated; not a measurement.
{"formula": "Rb2CeNpN4", "space_group": "P2/m", "property": "Bader charges", "method": {"name": "r²SCAN, with Bader's analysis of the density", "program": "our DFT code", "known_error": "In our tests on over 100 crystals, our DFT code's and VASP's mean charges of an element differed by 0.01 e in the median, and by about 0.3 e at most, in perchlorates, where our DFT code's match a calculation with all the electrons."}, "notes": ["A Bader charge is not an oxidation state: in a salt it's usually smaller, and in an alloy it also counts how the atoms share the space.", "Our own script averages the atoms' charges, and gives any maximum of the density on a bond between two like atoms of a non-metal or metalloid to those atoms.", "The values leave out spin–orbit coupling.", "The remaining notes are on the crystal's structure and ground state.", "A partly filled 5f shell has several states in r²SCAN, and a calculation can end in one that is up to 0.1 eV per atom above the lowest, with another gap and another ranking of the magnetic orders.", "The ground state's moments on neptunium are the spins alone, without the orbital moments that spin–orbit coupling brings. The real moments on neptunium, and their order, may be quite different, or they may vanish.", "r²SCAN puts the filled 5f levels of neptunium too high and the empty ones too low, so the real gap may be much wider than r²SCAN's.", "With spin–orbit coupling a gap in r²SCAN is usually too narrow, so it needn't be nearer the real one than the gap without.", "r²SCAN can choose the wrong magnetic order, or give one to a crystal that really has none."], "structure": {"cell": {"a": 6.093, "b": 3.61, "c": 6.943, "beta": 106.47}, "sites": [["Rb", "1a", 0, 0, 0], ["Rb", "1e", 0.5, 0.5, 0], ["Ce", "1f", 0, 0.5, 0.5], ["Np", "1g", 0.5, 0, 0.5], ["N", "2m", 0.2538, 0, 0.6521], ["N", "2n", 0.2936, 0.5, 0.3446]], "relaxed_in": "r²SCAN", "starting_structure": "a calculated one from the Alexandria database"}, "values": {"mean_charges_e": {"Rb": 0.77, "Ce": 2.02, "Np": 2.3, "N": -1.46}, "mean_basin_volumes_Å3": {"Rb": 24.5, "Ce": 17.5, "Np": 16.0, "N": 16.0}}, "ground_state": {"method": "r²SCAN", "program": "our DFT code", "energy_above_hull_meV_per_atom": 0, "magnetic_order": "antiferromagnetic"}, "run_times": {"this_property": ["Our DFT code, r²SCAN single point with Bader charges (16 atoms, 120 k-points, spin-polarised): 55 s on 16 vCPUs (Intel Xeon)."]}}